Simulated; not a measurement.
{"fragment": "Br", "formula": "Br", "covered_by": "Br*, 10 in the cell, or 7.4 a nm²", "face": "Mo₃Si(110)", "about": "Part of a network of reactions for the thermal atomic layer deposition of Mo3Si on itself. The slab was cut from the crystal at rev-vdW-DF2's lattice (a = 4.891 Å), and is 6.7 Å thick, with its lowest 44% of atoms held and Si outermost. In rev-vdW-DF2 it had the lowest surface energy of 15 endings of 5 low-index faces that aren't polar, each in its smallest cell, at chemical potentials midway between those of the film's equilibria with its two neighbouring solids. In rev-vdW-DF2's tests of this slab with Cl, CO and an adatom, a finer k-mesh than the energies' moved an energy of adsorption by up to 0.008 eV (0.5%), a wider cell (where the site was the same) by 0.005 eV (0.3%), and more held layers by 0.05 eV (3.1%), where the percentages are of those energies' mean size.", "method": "Plane-wave PAW DFT in our DFT code. rev-vdW-DF2 made the structures and vibrations, from starts that learned potentials proposed, and r²SCAN+rVV10, optB88-vdW and RPBE are single points on those structures. optB88-vdW is close kin to rev-vdW-DF2, so their agreement shows little. RPBE has no dispersion, so it binds large fragments too weakly, to the slab and to each other. A star marks what is adsorbed. Energies are electronic, with no zero-point energy unless they say so. PET-MAD ran with D3 dispersion. The slab is Mo48Si24, with its lowest 32 atoms held, in a cell of 1.35 nm² by 22.5 Å, with a dipole correction. Its k-mesh is 2×2 shifted for structures and 3×3 shifted for energies, which are extrapolated from a Gaussian smearing of 0.2 eV. Each energy had a search for lower electronic states. rev-vdW-DF2's also tested for a magnet, and the other methods have spin only where it found one. In a bond or a structure the slab's atoms are marked (s) and the layer's (l), and z is from the slab's highest atom under the layer alone. Atoms count as bonded within 1.22 times the sum of their covalent radii plus 0.1 Å, and hollows of different stacking aren't told apart. Wavenumbers are with the slab held still, so by the reduced mass the stretch of a bond to one of its atoms is too low, by up to about half where that atom is much the lighter. The layer is held still too, so the stretch of a heavy atom's bond to one of its light atoms can be several times too low. The layer's copies are spectators, and whatever the equation names is added to them. Every structure has that same count, which stay whole on the slab but are arranged anew, and its energy is taken against the layer alone, as its own search arranged it, which needn't be the lowest way. What is added can squeeze the spectators into the rest of a small cell, which can cost more than on a wide face at this coverage. Only a metal atom that is added, bare or in a complex, may bond to spectators, and not if one of its ligands is their like. Any other bond to one counts as another species, and so as another step. Whether such a layer would form, or last at a process's temperature, isn't tested here.", "the_layer_alone_in_rev-vdW-DF2": {"copies_by_their_bonds": {"Br to 1 Mo and 1 Si": 6, "Br to 1 Mo": 2, "Br to 1 Si": 2}}, "known_errors": ["Against 9 binding energies of H, O and small molecules on Ru, Rh and Ir, derived from measurements, the mean absolute error was 0.33 eV (29% of the mean size) in rev-vdW-DF2, 0.49 (43%) in r²SCAN+rVV10, 0.33 (29%) in optB88-vdW and 0.29 (25%) in RPBE. In rev-vdW-DF2, all of them were too strong. RPBE's error is mostly that of NH₃ and two alkanes, which it binds too weakly or not at all. In rev-vdW-DF2, 7 differences between them of over 0.2 eV (0.61 on average) were 25% off, and 100% had the right sign. So rev-vdW-DF2 missed our pass mark (0.2 eV and 25%, with differences under 50% off and 85% right in sign). Trends between faces are barely tested. No measured case had a halogen, a precursor or a large ligand, or was on Mo or a compound.", "That check is of clean faces. Among spectators only two values were checked, water's binding among O on Ru and CO's barrier to burning among O on Rh (with 0.44 of a layer, against the measured 0.5), and the mean absolute error was 0.18 eV (20% of the mean size) in rev-vdW-DF2, 0.33 (37%) in r²SCAN+rVV10, 0.18 (21%) in optB88-vdW and 0.27 (30%) in RPBE. These are too few for a pass.", "A lower arrangement may exist. A fragment that is no step's reactant has seldom had such a start.", "Of 161 random states and tops on covered faces, a search twice as long from another seed found one lower by over 0.1 eV for 29 (18%), by 1.12 eV at most, and only a higher one for 25. It found one for 1 of the 2 that had none.", "In 14 random cases with no spin in the narrower cells, VASP's r²SCAN+rVV10 gave the saddles' heights over their two ends within 0.008 eV of this program's on average (1.0% of their mean size), and 0.04 eV at worst."], "search": "The learned potential PET-MAD relaxed 64 starts, and then 32 changes to the lowest. Some were set aside, as it bonded to a spectator (5 starts). Another learned potential relaxed the lowest again. DFT relaxed 5 of the proposed structures.", "reaction": "Br(g) → Br*", "its_energy_eV": {"covered": {"rev-vdW-DF2": -1.88, "r²SCAN+rVV10": -1.94, "optB88-vdW": -1.81, "RPBE": -1.04, "range": "0.90 eV, 54% of their mean size (0.13 eV without RPBE)", "signs": "agree"}, "clean": {"rev-vdW-DF2": -2.94, "r²SCAN+rVV10": -2.97, "optB88-vdW": -2.93, "RPBE": -2.44}}, "rise_from_the_clean_face_eV": {"rev-vdW-DF2": 1.06, "r²SCAN+rVV10": 1.02, "optB88-vdW": 1.12, "RPBE": 1.4, "range": "0.38 eV, 33% of their mean size (0.10 eV without RPBE)", "signs": "agree"}, "in_rev-vdW-DF2": {"bonded": "Br to 1 Si", "bonded_on_the_clean_face": "Br to 1 Mo and 1 Si", "bonds_to_the_slab_Å": {"Br1–Si(s)": [2.31]}, "bader_charge_e": -0.58, "work_function_eV": {"the_layer_alone": 5.41, "with_it": 5.42}, "to_the_nearest_spectators_Å": ["Br1–Br(l) 3.27", "Br1–Br(l) 3.30", "Br1–Br(l) 3.56"], "structure_Å": "Br1 0.00 0.00 2.27; Si(s) -0.25 -0.30 -0.01; Br(l) 2.31 -2.21 1.63; Br(l) -2.89 1.48 1.67; Br(l) 1.00 3.37 1.72"}, "run_times": ["a search for a fragment's layers with the learned potential PET-MAD (92 atoms): 2,892 s on 16 vCPUs (AMD EPYC).", "anneals by molecular dynamics, and relaxations with a learned potential, and not DFT (82 atoms): 86 s on one shared H100.", "relaxations with a learned potential, and not DFT, 2 runs (82 to 83 atoms): 1 to 2 s each on one shared H100.", "rev-vdW-DF2 relaxation of a slab in our DFT code, 10 runs (82 to 83 atoms): 44 to 145 s each on 16 vCPUs (AMD EPYC, Intel Xeon).", "rev-vdW-DF2 single point on a slab in our DFT code, with a search for lower electronic states, 4 runs (82 to 83 atoms): 25 to 507 s each on 16 vCPUs (AMD EPYC, Intel Xeon).", "a search for a fragment's poses with the learned potential PET-MAD (73 atoms): 46 s on 16 vCPUs (AMD EPYC).", "a search for a fragment's poses among spectators with the learned potential PET-MAD (83 atoms): 155 s on 16 vCPUs (AMD EPYC).", "r²SCAN+rVV10 single point on a slab in our DFT code, with a search for lower electronic states, 2 runs (82 to 83 atoms): 206 to 207 s each on 16 vCPUs (AMD EPYC, Intel Xeon).", "optB88-vdW single point on a slab in our DFT code, with a search for lower electronic states, 2 runs (82 to 83 atoms): 57 to 69 s each on 16 vCPUs (AMD EPYC).", "RPBE single point on a slab in our DFT code, with a search for lower electronic states, 2 runs (82 to 83 atoms): 32 to 42 s each on 16 vCPUs (AMD EPYC).", "rev-vdW-DF2 force constants of an adsorbate by finite differences in our DFT code (83 atoms): 181 s on 16 vCPUs (Intel Xeon)."]}